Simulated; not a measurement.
{"formula": "MgFeRh14", "space_group": "P4/mmm", "property": "magnetic moments under pressure", "method": {"name": "r²SCAN, from cells of slightly less and more volume with the shape and atoms relaxed, at 0 K", "program": "dft", "known_error": "In our tests of r²SCAN on three strongly magnetic metals, the net moment's fall with pressure was within 12% of the measured one in two of them, but three times too small in YFe₂, and in 29 crystals whose d ln m/d ln V was 1 or more, another meta-GGA found no magnetic order in half, and typically differed by a factor of two in the rest."}, "notes": ["The remaining notes are on the crystal's structure and ground state.", "r²SCAN puts the magnetic metals Cr, Fe and Co too low in energy beside many of their compounds, so one that has been made can seem unstable, most of all where that element is among its competing phases.", "r²SCAN can give a metal moments that are too large, or that the real one lacks, and can choose the wrong order."], "structure": {"cell": {"a": 5.37, "c": 7.642}, "sites": [["Mg", "1a", 0, 0, 0], ["Fe", "1c", 0.5, 0.5, 0], ["Rh", "1b", 0, 0, 0.5], ["Rh", "1d", 0.5, 0.5, 0.5], ["Rh", "2e", 0, 0.5, 0.5], ["Rh", "2f", 0, 0.5, 0], ["Rh", "8r", 0.2524, 0.2524, 0.2529]], "relaxed_in": "r²SCAN", "starting_structure": "a calculated one from the Alexandria database"}, "values": {"log_moment_slope_with_log_volume": 0.74, "hydrostatic_bulk_modulus_GPa": 246}, "ground_state": {"method": "r²SCAN", "program": "dft", "energy_above_hull_meV_per_atom": 30, "magnetic_order": "antiferromagnetic"}, "notes_on_the_results": {"notes": ["With 2% less and more volume (steps of 0.02 in ln V), and the shape and atoms relaxed, in the same magnetic order, the pressure changes by +5.17 and −4.68 GPa, which is a bulk modulus of 246 GPa. Each 1% of volume changes a by 0.33% and c by 0.34%.", "The integral of the spin density's size, which is 0.29 μB per atom, changes by −1.44% when squeezed and by +1.50% when stretched, so d ln m/d ln V is 0.74."]}, "run_times": {"this_property": ["r²SCAN relaxation in a fixed cell, 5 runs (32 atoms, 200 k-points, spin-polarised): from 52 s to 3.0 min (both of those: 3 steps) on 16 vCPUs, summing to 8.5 min."]}}